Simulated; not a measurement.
{"formula": "Cs2H2P2O7", "space_group": "C2/c", "property": "spin–orbit splittings at the band edges", "method": {"name": "r²SCAN with spin–orbit coupling", "program": "dft", "known_error": "In our tests on 11 semiconductors with no atom heavier than tellurium, r²SCAN's split-off energies were typically 5% under the measured ones (in Carrier and Wei, arXiv:cond-mat/0403409), while its gaps are usually too narrow, and its spin splittings have had only one test against measurement (Sakano et al., arXiv:1205.3005)."}, "notes": ["The bands, and so the gap, were made self-consistent with spin–orbit coupling, with no atom moved.", "The crystal has an inversion, which with time reversal keeps every level twofold, so no band's spins are split.", "The remaining notes are on the crystal's structure and ground state.", "The gap in r²SCAN is typically 20 to 30% too narrow, by our tests."], "values": {"r²SCAN_gap_without_the_coupling_eV": 6.0, "r²SCAN_gap_with_the_coupling_eV": 6.0, "valence_top_at": "Γ", "conduction_bottom_at": "Γ", "valence_spin_splitting_meV": 0, "valence_spin_splitting_coefficient_α_eV_Å": 0, "conduction_spin_splitting_meV": 0, "conduction_spin_splitting_coefficient_α_eV_Å": 0}, "structure": {"cell": {"a": 8.013, "b": 9.005, "c": 11.486, "beta": 90.51}, "sites": [["Cs", "8f", 0.0052, 0.228, 0.0217], ["H", "8f", 0.1919, 0.1986, 0.7382], ["P", "8f", 0.184, 0.4858, 0.7376], ["O", "4e", 0, 0.439, 0.25], ["O", "8f", 0.1872, 0.3426, 0.8054], ["O", "8f", 0.2054, 0.1012, 0.6933], ["O", "8f", 0.2243, 0.4809, 0.611]], "relaxed_in": "r²SCAN", "starting_structure": "a measured one from the Crystallography Open Database"}, "ground_state": {"method": "r²SCAN", "program": "dft", "energy_above_hull_meV_per_atom": 0, "magnetic_order": "none"}, "notes_on_the_results": {"notes": ["Without the coupling, neither edge is a threefold level that lies clear of the other bands, so no split-off energy is given."]}, "run_times": {"this_property": ["r²SCAN+SOC single point with band energies (26 atoms, 24 k-points, with a search for the band edges over many further k-points): 25 s on 16 vCPUs (AMD EPYC)."]}}